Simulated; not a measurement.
{"formula": "VCoNi2", "space_group": "Amm2", "property": "magnetic moments under pressure", "method": {"name": "r²SCAN, from cells of slightly less and more volume with the shape and atoms relaxed, at 0 K", "program": "dft", "known_error": "In our tests of r²SCAN on three strongly magnetic metals, the net moment's fall with pressure was within 12% of the measured one in two of them, but three times too small in YFe₂, and in 29 crystals whose d ln m/d ln V was 1 or more, another meta-GGA found no magnetic order in half, and typically differed by a factor of two in the rest."}, "notes": ["The remaining notes are on the crystal's structure and ground state.", "r²SCAN puts the magnetic metals Cr, Fe and Co too low in energy beside many of their compounds, so one that has been made can seem unstable, most of all where that element is among its competing phases.", "r²SCAN can give a metal moments that are too large, or that the real one lacks, and can choose the wrong order."], "structure": {"cell": {"a": 4.06, "b": 4.999, "c": 8.59}, "sites": [["V", "2a", 0, 0, 0], ["V", "2b", 0.5, 0, 0.3282], ["Co", "4d", 0, 0.2461, 0.7471], ["Ni", "2a", 0, 0, 0.4997], ["Ni", "2b", 0.5, 0, 0.8295], ["Ni", "4e", 0.5, 0.247, 0.581]], "relaxed_in": "r²SCAN", "starting_structure": "a guess, made by putting other elements into another crystal's structure, and relaxing or resizing it with learned potentials"}, "values": {"log_moment_slope_with_log_volume": 2.82, "hydrostatic_bulk_modulus_GPa": 219}, "ground_state": {"method": "r²SCAN", "program": "dft", "energy_above_hull_meV_per_atom": 23, "magnetic_order": "antiferromagnetic"}, "notes_on_the_results": {"notes": ["With 2% less and more volume (steps of 0.02 in ln V), and the shape and atoms relaxed, in the same magnetic order, the pressure changes by +4.58 and −4.16 GPa, which is a bulk modulus of 219 GPa. Each 1% of volume changes a by 0.35%, b by 0.29% and c by 0.36%.", "The integral of the spin density's size, which is 0.63 μB per atom, changes by −5.69% when squeezed and by +5.59% when stretched, so d ln m/d ln V is 2.82."]}, "run_times": {"this_property": ["r²SCAN relaxation in a fixed cell, 6 runs (16 atoms, 504 k-points, spin-polarised): from 46 s (2 steps) to 95 s (5 steps) on 16 vCPUs (AMD EPYC), summing to 6.2 min."]}}